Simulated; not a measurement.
{"formula": "Mn(OH)Br", "space_group": "C2/m", "property": "orbital make-up of the electronic states", "method": {"name": "r²SCAN+U+rVV10 (U = 1.7 eV on Mn), with Löwdin's projections of the states", "program": "our DFT code", "known_error": "In our tests on eleven compounds of Cr to Ni, VASP's U, which acts on other orbitals than our DFT code's, gave the d states 1 to 9 points more of the valence edge, in one made the lowest empty state another band's, and moved the d states' centre up by up to 0.4 eV and the anion's p down by up to 0.6 in the five where those were compared, while another choice of orbitals often changes a share by 10 to 60% of itself."}, "notes": ["Our DFT code projects the states on free atoms' orbitals, made orthogonal by Löwdin's method, and our own script averages over energy, so counts and shares are approximate.", "A shell's centre is the mean energy of the middle 80% of its filled states, over all its element's atoms, and its marks are the means around their 10% and 90% points. Its count includes its share of the bonds, so a formally empty shell has one too.", "What a shell has below the lowest energy that is counted, as in the 2s bands of N, O and F, is left out, so its count can be short.", "Energies are from the valence-band top, and states are counted down to −12 eV. A shell may have gaps between its marks, so its centre is a mean and needn't be a level. Weight in a distant band can pull a mark far out, and the centre too.", "The U lowers the filled states of the shell that it acts on and raises the empty ones, so these figures depend on its size.", "The shares of the highest filled and the lowest empty state are means over any states that are degenerate with them. Those within 0.3 eV can differ, since a flatter band nearby can outweigh that state.", "These states are calculated without spin–orbit coupling, which would split Br 4p.", "The remaining notes are on the crystal's structure and ground state.", "In our tests on oxides of divalent Mn or Ni, the gap in r²SCAN with a U was mostly too narrow, by up to 1.8 eV.", "r²SCAN+U+rVV10 can choose the wrong magnetic order, or give one to a crystal that really has none."], "caution": "Some of these results are doubtful; see the notes after them.", "values": {"filled_shells": {"Mn 3d": {"electrons_per_atom": 5.2, "centre_eV": -2.61, "lower_mark_eV": -4.5, "upper_mark_eV": -0.5}, "O 2p": {"electrons_per_atom": 5.2, "centre_eV": -4.19, "lower_mark_eV": -7.1, "upper_mark_eV": -1.3}, "H 1s": {"electrons_per_atom": 0.3, "centre_eV": -6.73, "lower_mark_eV": -7.4, "upper_mark_eV": -3.7}, "Br 4p": {"electrons_per_atom": 5.6, "centre_eV": -2.35, "lower_mark_eV": -4.0, "upper_mark_eV": -0.6}}, "shares_within_0.3_eV_of_the_valence_band_top_percent": {"Mn 3d": 38, "Br 4p": 37, "O 2p": 23, "the rest": 2}, "shares_within_0.3_eV_of_the_conduction_band_bottom_percent": {"H 1s": 12, "Mn 3d": 4, "Br 4p": 4, "O 2p": 1, "the rest": 79}, "shares_of_the_highest_filled_state_percent": {"Br 4p": 38, "Mn 3d": 37, "O 2p": 24, "the rest": 1}, "shares_of_the_lowest_empty_state_percent": {"H 1s": 12, "Mn 3d": 3, "Br 4p": 2, "O 2p": 1, "the rest": 82}}, "structure": {"cell": {"a": 11.917, "b": 3.613, "c": 6.136, "beta": 110.28}, "sites": [["Mn", "4i", 0.2371, 0, 0.2727], ["O", "4i", 0.3355, 0, 0.643], ["H", "4i", 0.4219, 0, 0.6913], ["Br", "4i", 0.1057, 0, 0.8178]], "relaxed_in": "r²SCAN+U+rVV10 (U = 1.7 eV on Mn)", "starting_structure": "a calculated one, made by putting other elements into a structure from the Materials Project or the Crystallography Open Database and relaxing it with the learned potential PET-OMat"}, "ground_state": {"method": "r²SCAN+U+rVV10", "program": "our DFT code", "energy_above_hull_meV_per_atom": 0, "magnetic_order": "antiferromagnetic"}, "notes_on_the_results": {"notes": ["The rest of the states lies in shells that aren't named, such as most elements' outer s, or in no orbital, as between the atoms. At the conduction-band bottom it is so large that the named shells are a poor description. Most metals' empty p shells aren't projected on, so their neighbours' counts and shares take in part of that weight."]}, "run_times": {"this_property": ["Our DFT code, r²SCAN+U+rVV10 single point with density of states (16 atoms, 100 k-points, 800-point k-mesh for the density of states, spin-polarised): 41 s on 16 vCPUs (AMD EPYC)."]}}